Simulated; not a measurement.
{"formula": "Y3Rh4B4C3", "space_group": "I4/mmm", "property": "optical response and colour of a metal", "method": {"name": "r²SCAN", "program": "dft", "known_error": "In our tests on 21 metals, its reflectance near 633 nm missed the measured one by 4 percentage points in the median, but by 19 to 28 in copper, TiN and AuAl₂, and in an earlier test by 38 in VN."}, "notes": ["The spectrum is that of independent particles, without local fields or spin–orbit coupling. The free electrons' damping isn't calculated, but taken as 0.1 eV. The transitions between bands are smeared by 0.1 eV, and their lifetimes, which would smooth peaks and dips, are left out.", "A reflectance is a flat surface's at normal incidence, and the colour is that of its mirror reflection in daylight. They and ε are means over polarisations. The film is free-standing and has that mean ε, and the sunlight is AM1.5G. The sphere is far smaller than the wavelength, and a value for a range is a mean over photon energy.", "The lowest plasmon is taken as the first energy at which ε₁ rises through zero with an ε₂ under 2, or under 5 if that zero is sharp. The strongest peak of energy loss can lie far higher. Over 8 eV ε₁ often grazes zero, so the plasmon can be many eV wide, and another zero could have counted. Its energy hasn't been tested against measurement."], "structure": {"cell": {"a": 3.727, "c": 25.872}, "sites": [["Y", "2a", 0, 0, 0], ["Y", "4e", 0, 0, 0.298], ["Rh", "8g", 0, 0.5, 0.1015], ["B", "4e", 0, 0, 0.1475], ["B", "4e", 0, 0, 0.4424], ["C", "2b", 0, 0, 0.5], ["C", "4e", 0, 0, 0.2054]], "relaxed_in": "r²SCAN", "starting_structure": "a calculated one from the Open Quantum Materials Database"}, "values": {"unscreened_plasma_energy_of_free_electrons_eV": 4.64, "least_unscreened_plasma_energy_over_polarisations_eV": 3.22, "polarisation_of_plasmon_and_onset": "across c", "lowest_plasmon_eV": 14.59, "interband_onset_eV": null, "reflectance_percent": {"450 nm": 47, "550 nm": 47, "633 nm": 48, "650 nm": 49}, "permittivity_at_633_nm": {"ε1": 0.46, "ε2": 15}, "interband_ε2": {"0.5 eV": 29, "0.75 eV": 27, "1 eV": 26, "1.25 eV": 23, "1.5 eV": 19, "2 eV": 15, "3 eV": 13, "5 eV": 6.0}, "colour_CIELAB": {"L*": 74, "a*": 1, "b*": 1, "C*": 1}, "sunlight_absorbed_by_an_opaque_piece_percent": 44, "daylight_through_a_10_nm_film_percent": 31, "width_of_hyperbolic_range_eV": 0.0, "absorption_of_a_small_sphere_in_water_um2_per_um3": {"400 to 700 nm": 18, "700 to 1350 nm": 6.7}, "mean_interband_ε2_from_800_to_2500_nm": 24}, "ground_state": {"method": "r²SCAN", "program": "dft", "energy_above_hull_meV_per_atom": 29, "magnetic_order": "none"}, "notes_on_the_results": {"notes": ["The free electrons' plasma energy is 4.64 eV (5.2 across c and 3.2 along c). The plasmon is given for light polarised across c, where the crystal conducts best. That polarisation's ε₁ first rises through zero at 2.23 eV, but with an ε₂ of 13 that is too damped to count as a plasmon. The lowest zero that is sharp, or has little loss, is the plasmon at 14.59 eV.", "For light polarised across c, the ε₂ of the transitions between bands is already over 1 at 0.3 eV, the lowest energy that is looked at, so no onset is given. A clear window, in which it stays under 1 just above the plasmon, is looked for only where the plasmon lies under 5 eV.", "At 633 nm, by axis, ε is −0.53 + 13i across c and 2.4 + 17i along c.", "The absorption of a small sphere of it in water has no strong, clear peak between 0.5 and 5 eV, but rises to 60 μm² per μm³ by 5 eV. The sphere's plasmon needs ε₁ near −3.5 and a small ε₂.", "From 3.40 eV to 5.18 eV, ε₁ is negative for one polarisation and positive for another, and that is the widest of several such stretches. But to count as hyperbolic it has to be larger in size than ε₂ in both, and no such range is 0.05 eV wide. Within that stretch it comes nearest at 4.48 eV, where ε is 2.1 + 6.8i across c and −2.2 + 4.5i along c."]}, "run_times": {"this_property": ["r²SCAN single point with independent-particle optics (14 atoms, 324 k-points, 162-point k-mesh for the optics, 156 bands, k·p interpolation between the k-points): 2.1 min on 4 vCPUs (AMD EPYC)."]}}